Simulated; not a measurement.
{"formula": "Na3PaSn2S6", "space_group": "C2/m", "property": "lattice thermal conductivity", "of": {"temperature_K": 600}, "method": {"name": "the phonons' Boltzmann equation with three-phonon, four-phonon and isotope scattering, and wave-like tunnelling between branches, on forces from r²SCAN", "program": "The DFT code, phono3py 4.13 and FourPhonon 1.3, with our own scripts for the force constants", "known_error": "In our tests near 300 K, some in PBEsol, crystals that were too anharmonic for this method or had imaginary modes came out at 0.3 to 4 times the measured value."}, "notes": ["The crystal is taken as perfectly ordered, and any mixing of its elements on one kind of site, as in a solid solution, would usually lower the conductivity, and greatly if their masses differ widely.", "An element's sites are numbered in the order in which the structure lists them.", "Pa is taken as one isotope, and the defects that radioactive decay leaves in a real crystal, which lower its conductivity, are left out.", "Wavevectors q are in the reciprocal axes of the conventional cell. After ≡ comes the shortest equivalent one.", "The vibrations are calculated without spin–orbit coupling, which can shift them with such heavy atoms.", "The remaining notes are on the crystal's structure and ground state.", "Few compounds of Pa have been made, so a missing competing phase is likelier than usual.", "The gap in r²SCAN is typically 20 to 30% too narrow, by our tests.", "With spin–orbit coupling a gap in r²SCAN is usually too narrow, so it needn't be nearer the real one than the gap without."], "caution": "Some of these results are doubtful; see the notes after them.", "values": {"conductivity_W_per_m_K": null}, "structure": {"cell": {"a": 7.142, "b": 12.379, "c": 6.895, "beta": 110.37}, "sites": [["Na", "2a", 0, 0, 0], ["Na", "4g", 0, 0.3268, 0], ["Pa", "2d", 0, 0.5, 0.5], ["Sn", "4h", 0, 0.1651, 0.5], ["S", "4i", 0.2662, 0, 0.7273], ["S", "8j", 0.2324, 0.3452, 0.7313]], "relaxed_in": "r²SCAN", "starting_structure": "a calculated one from the Alexandria database"}, "ground_state": {"method": "r²SCAN", "program": "dft", "energy_above_hull_meV_per_atom": 19, "magnetic_order": "none"}, "notes_on_the_results": {"notes": ["The conductivity isn't settled, since in displacements as large as thermal motion's at 600 K the cubic forces are 30.3% of the harmonic ones, and we trust force constants of the lattice at rest only up to 30%. The fitted force constants give no imaginary phonon.", "Its phonons' widths are on average 31.5% of their frequencies, counting none as over 100%, where we trust this perturbation theory only up to 8%. Without four-phonon scattering, whose calculated rates are unsure once they are so high, the mean width would be 15.2%. The solution itself came to 0.51 W/(m K), as a mean over directions. That and the figures below may be far off, and count as no values. In our tests, crystals that were too anharmonic mostly came out at 0.4 to 0.9 times their measured conductivities, but CuI at 4 times. The force constants were fitted to the forces in 118 randomly displaced supercells, with Born charges found by perturbation theory with r²SCAN.", "By direction, the solution came to 0.59 W/(m K) along a, 0.57 along b and 0.40 along c, and its principal values are 0.37, 0.57 and 0.59. The lowest lies 3° from the normal to a and b.", "The heat capacity is 1.72 MJ/(m³ K). In displacements as large as classical thermal motion's, the cubic forces are 30% of the harmonic ones. The strongest bonds set that figure, which says little of a loosely held atom. Over all the modes, most of which carry little heat, the phonons' widths are on average 31.5% of their frequencies, and would be 15.2% without four-phonon scattering. Four-phonon collisions make 39% of the scattering of those that carry the heat.", "Half of the heat is carried by phonons below 42 cm⁻¹, and nine tenths below 238, in a spectrum that reaches 322. Half is carried by free paths of over 1.1 nm, in modes that hold 1.4% of the heat capacity. Half is carried by phonons that are faster than 1.8 km/s, and half by those that live longer than 0.54 ps. These medians follow whichever modes still carry the heat, so more scattering can raise them.", "By frequency, in steps of 50 cm⁻¹ from zero, the shares of the heat are 55, 16, 8, 8, 4 and 8%. By branch, counted from the lowest at each wavevector, the first 6 carry 19, 26, 14, 2, 2 and 2%, and the other 30 together 36%.", "These are the 8 modes with the largest shares of the heat on this mesh of 810 wavevectors, each with its number of equivalent wavevectors, its frequency, speed and lifetime, and their joint share: branch 2 at q = (1/9, 0, −1/9), ×2, 14 cm⁻¹, 2.1 km/s, 14 ps, 2.9%; branch 1 at q = (1/9, 0, −1/9), ×2, 14 cm⁻¹, 2.2 km/s, 11 ps, 2.3%; branch 1 at q = (0, 1/5, 1/9), ×4, 17 cm⁻¹, 2.2 km/s, 6.1 ps, 2.2%; branch 3 at q = (0, 1/5, 0), ×2, 24 cm⁻¹, 4.5 km/s, 2.3 ps, 2.0%; branch 1 at q = (1/9, 1/5, 0), ×4, 16 cm⁻¹, 2.0 km/s, 4.8 ps, 1.5%; branch 2 at q = (1/9, 1/5, 0), ×4, 18 cm⁻¹, 2.4 km/s, 3.3 ps, 1.5%; branch 2 at q = (1/9, 0, 0), ×2, 15 cm⁻¹, 2.6 km/s, 5.0 ps, 1.4%; branch 3 at q = (1/9, 0, 0), ×2, 24 cm⁻¹, 4.4 km/s, 1.6 ps, 1.4%. The modes nearest Γ also stand for the longer waves that the mesh misses, so their shares, and those of the lowest frequencies, depend on the mesh. The four-phonon rates are sampled at random, so the lifetime and share of a mode that is scattered mostly that way can be far off.", "It would be 28% higher without four-phonon scattering, the same with one isotope of each element, and the same by relaxation times, which treat every collision as resisting the flow. Tunnelling between modes gives 71% of it, or 0.36 W/(m K), which is left out of the shares of the heat above. Our own correction for the longest sound waves, which phono3py's mesh samples poorly, gives 3% of the conductivity. In grains of 100 nm, whose walls scatter every phonon, it is 0.50 W/(m K), or 98% as much. That includes 0.36 W/(m K) of tunnelling, which was calculated again with the walls' scattering added to the modes' widths. Of the heat in those grains, tunnelling aside, half is carried below 46 cm⁻¹ and nine tenths below 242, and the lowest three branches carry 57%. With tunnelling, the conductivity within such a grain is 0.58 W/(m K) along a, 0.56 along b and 0.40 along c. Tunnelling isn't calculated again for the mean values without four-phonon scattering and with one isotope of each element, but is held at 0.36 W/(m K).", "By the fitted force constants, the lowest optical mode at Γ is 57 cm⁻¹, with 82% of its kinetic energy on S (51% on S2 and 31% on S1); and the lowest mode of the waves that double the cell, at the zone-boundary point q = (1, 0, 0) ≡ (0, 1, 0), is 25 cm⁻¹, moving the atoms mostly along a, with 86% of its kinetic energy on Sn and 12% on S. Under 40 cm⁻¹ the fit can be off by tens of cm⁻¹, and can hide a weak instability. A mode can be low because its atoms are heavy, so these shares needn't show which atom is held most loosely.", "At 600 K its phonons are strongly damped. Heat then also shifts their frequencies, which is left out, and can change the value by a third or more.", "A separate calculation of its harmonic spectrum, by frozen waves, found no imaginary mode at its own wavevectors."]}, "run_times": {"this_property": ["Drawing of randomly displaced supercells: 1 s on 4 vCPUs (AMD EPYC).", "r²SCAN single point, 116 runs: from 5 s (36 atoms, 9 k-points) to 67 s (60 atoms, 12 k-points) on 16 vCPUs, summing to 29 min.", "r²SCAN single point, 6 runs (36 atoms): from 11 s (6 k-points) to 13 s (2×2×2 k-mesh) on 4 vCPUs (AMD EPYC), summing to 74 s.", "r²SCAN DFPT permittivity and Born charges with their ground state (12 atoms, 100 k-points, 144-point k-mesh for the field's response in a reduced basis, 640-point k-mesh for the sum of the electric susceptibility): 3.7 min on 16 vCPUs (Intel Xeon).", "phono3py and FourPhonon, phonon Boltzmann transport with three-phonon scattering and randomly sampled four-phonon processes, after a fit of force constants to given forces (12 atoms, 810 three-phonon q-points): 5.8 min on 16 vCPUs (AMD EPYC).", "Together these used 10 vCPU-hours."]}}